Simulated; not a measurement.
{"series": "Dopants on 12.5% of the Ti sites of cubic SrTiO₃ (2.1×10²¹ cm⁻³)", "what_changes": "the dopant", "about": "These values are gathered from the members' own records, and the series may have further members that aren't given here. A pair of members is compared in the methods that have both. The methods disagree on it if two put it in opposite orders, each by more than any stated margin, and it's otherwise too close to tell if one is within that margin. Signs are counted likewise. A percentage is null where the mean size is within the margin. Agreement between methods doesn't show that they're right.", "quantities": [{"quantity": "free electrons for each dopant, with holes negative", "methods_and_checks": ["Plane-wave PAW calculations in VASP 6.6.1 (our patched build) of ordered supercells with the undoped lattice, on r²SCAN's structures (with rVV10 in a layered host), with no spin–orbit coupling. Our own script unfolds their bands onto the host's."], "members": [{"member": "Si", "note": "In TASK other states lie between the host's edges, so the cell's own gap is narrower.", "HSE06": 0.0, "r²SCAN": 0.0, "TASK": 0.0, "LAK": 0.0}, {"member": "Ge", "HSE06": 0.0, "r²SCAN": 0.0, "TASK": 0.0, "LAK": 0.0}, {"member": "Zr", "note": "Some starts went lower by distorting the host throughout the cell, and those forms weren't taken.", "HSE06": 0.0, "r²SCAN": 0.0, "TASK": 0.0, "LAK": 0.0}, {"member": "Nb", "note": "Some starts went lower by distorting the host throughout the cell, and those forms weren't taken. ", "HSE06": 1.0, "r²SCAN": 1.0, "TASK": 1.0, "LAK": 1.0}, {"member": "Mo", "note": "In HSE06, r²SCAN, TASK and LAK it has a moment. In HSE06, r²SCAN, TASK and LAK its carriers are neither clearly free nor clearly bound. In HSE06, r²SCAN, TASK and LAK a band edge isn't well defined."}, {"member": "Sn", "note": "Some starts went lower by distorting the host throughout the cell, and those forms weren't taken.", "HSE06": 0.0, "r²SCAN": 0.0, "TASK": 0.0, "LAK": 0.0}, {"member": "Sb", "note": "Some starts went lower by distorting the host throughout the cell, and those forms weren't taken. In HSE06 its effect on the Fermi level is uncertain.", "HSE06": 1.0, "r²SCAN": 1.0, "TASK": 1.0, "LAK": 1.0}, {"member": "Ce", "note": "Some starts went lower by distorting the host throughout the cell, and those forms weren't taken. In HSE06, r²SCAN, TASK and LAK other states lie between the host's edges, so the cell's own gap is narrower.", "HSE06": 0.0, "r²SCAN": 0.0, "TASK": 0.0, "LAK": 0.0}, {"member": "Hf", "note": "Some starts went lower by distorting the host throughout the cell, and those forms weren't taken.", "HSE06": 0.0, "r²SCAN": 0.0, "TASK": 0.0, "LAK": 0.0}, {"member": "Ta", "note": "Some starts went lower by distorting the host throughout the cell, and those forms weren't taken. ", "HSE06": 1.0, "r²SCAN": 1.0, "TASK": 1.0, "LAK": 1.0}, {"member": "W", "note": "In HSE06 it has a moment. In r²SCAN and LAK its effect on the Fermi level is uncertain.", "HSE06": 2.0, "r²SCAN": 2.0, "LAK": 2.0}], "agreement": {"margin": 0.15, "all methods": {"on_each_member's_sign": {"agree": 4, "disagree": 0, "too_close_to_tell": 6}, "on_each_pair's_order": {"agree": 27, "disagree": 0, "too_close_to_tell": 18}}, "r²SCAN against HSE06": {"on_each_member's_sign": {"agree": 4, "disagree": 0, "too_close_to_tell": 6}, "on_each_pair's_order": {"agree": 27, "disagree": 0, "too_close_to_tell": 18}, "mean_difference": 0.0, "mean_absolute_difference_as_percent_of_the_mean_size": 0.0, "mean_absolute_difference_in_changes_between_members_as_percent_of_their_mean_size": 0.0}, "LAK against HSE06": {"on_each_member's_sign": {"agree": 4, "disagree": 0, "too_close_to_tell": 6}, "on_each_pair's_order": {"agree": 27, "disagree": 0, "too_close_to_tell": 18}, "mean_difference": 0.0, "mean_absolute_difference_as_percent_of_the_mean_size": 0.0, "mean_absolute_difference_in_changes_between_members_as_percent_of_their_mean_size": 0.0}, "TASK against HSE06": {"on_each_member's_sign": {"agree": 3, "disagree": 0, "too_close_to_tell": 6}, "on_each_pair's_order": {"agree": 18, "disagree": 0, "too_close_to_tell": 18}, "mean_difference": 0.0, "mean_absolute_difference_as_percent_of_the_mean_size": 0.0, "mean_absolute_difference_in_changes_between_members_as_percent_of_their_mean_size": 0.0}}}, {"quantity": "the gap between the cell's own filled and empty bands, at the undoped lattice, in eV", "methods_and_checks": ["Plane-wave PAW calculations in VASP 6.6.1 (our patched build) of ordered supercells with the undoped lattice, on r²SCAN's structures (with rVV10 in a layered host), with no spin–orbit coupling. Our own script unfolds their bands onto the host's. It's over the k-points that were run, and counts the dopant's own bands. It's negative where they overlap, and isn't given where the carriers are clearly free or a band is partly filled."], "members": [{"member": "Si", "note": "In TASK other states lie between the host's edges, so the cell's own gap is narrower.", "HSE06": 3.209, "r²SCAN": 2.179, "TASK": 2.557, "LAK": 2.375}, {"member": "Ge", "HSE06": 3.352, "r²SCAN": 2.311, "TASK": 2.715, "LAK": 2.517}, {"member": "Zr", "note": "Some starts went lower by distorting the host throughout the cell, and those forms weren't taken.", "HSE06": 3.429, "r²SCAN": 2.385, "TASK": 2.816, "LAK": 2.596}, {"member": "Nb", "note": "Some starts went lower by distorting the host throughout the cell, and those forms weren't taken. "}, {"member": "Mo", "note": "In HSE06, r²SCAN, TASK and LAK it has a moment. In HSE06, r²SCAN, TASK and LAK its carriers are neither clearly free nor clearly bound. In HSE06, r²SCAN, TASK and LAK a band edge isn't well defined.", "HSE06": -0.222}, {"member": "Sn", "note": "Some starts went lower by distorting the host throughout the cell, and those forms weren't taken.", "HSE06": 3.444, "r²SCAN": 2.395, "TASK": 2.816, "LAK": 2.605}, {"member": "Sb", "note": "Some starts went lower by distorting the host throughout the cell, and those forms weren't taken. In HSE06 its effect on the Fermi level is uncertain."}, {"member": "Ce", "note": "Some starts went lower by distorting the host throughout the cell, and those forms weren't taken. In HSE06, r²SCAN, TASK and LAK other states lie between the host's edges, so the cell's own gap is narrower.", "HSE06": 3.428, "r²SCAN": 2.332, "TASK": 2.687, "LAK": 2.55}, {"member": "Hf", "note": "Some starts went lower by distorting the host throughout the cell, and those forms weren't taken.", "HSE06": 3.423, "r²SCAN": 2.38, "TASK": 2.808, "LAK": 2.59}, {"member": "Ta", "note": "Some starts went lower by distorting the host throughout the cell, and those forms weren't taken. "}, {"member": "W", "note": "In HSE06 it has a moment. In r²SCAN and LAK its effect on the Fermi level is uncertain."}], "agreement": {"margin": 0.01, "all methods": {"on_each_member's_sign": {"agree": 6, "disagree": 0}, "on_each_pair's_order": {"agree": 9, "disagree": 1, "too_close_to_tell": 5}}, "r²SCAN against HSE06": {"on_each_member's_sign": {"agree": 6, "disagree": 0}, "on_each_pair's_order": {"agree": 11, "disagree": 0, "too_close_to_tell": 4}, "mean_difference": -1.05, "mean_absolute_difference_as_percent_of_the_mean_size": 31.1, "mean_absolute_difference_in_changes_between_members_as_percent_of_their_mean_size": 25.2}, "TASK against HSE06": {"on_each_member's_sign": {"agree": 6, "disagree": 0}, "on_each_pair's_order": {"agree": 9, "disagree": 1, "too_close_to_tell": 5}, "mean_difference": -0.648, "mean_absolute_difference_as_percent_of_the_mean_size": 19.2, "mean_absolute_difference_in_changes_between_members_as_percent_of_their_mean_size": 53.9}, "LAK against HSE06": {"on_each_member's_sign": {"agree": 6, "disagree": 0}, "on_each_pair's_order": {"agree": 11, "disagree": 0, "too_close_to_tell": 4}, "mean_difference": -0.842, "mean_absolute_difference_as_percent_of_the_mean_size": 24.9, "mean_absolute_difference_in_changes_between_members_as_percent_of_their_mean_size": 17.3}}}, {"quantity": "the change in the gap between the host's band edges, at the undoped lattice, in eV", "methods_and_checks": ["Plane-wave PAW calculations in VASP 6.6.1 (our patched build) of ordered supercells with the undoped lattice, on r²SCAN's structures (with rVV10 in a layered host), with no spin–orbit coupling. Our own script unfolds their bands onto the host's. None of these functionals has the carriers' dynamical screening, which narrows a real doped crystal's gap, and only the hybrid has part of their exchange. The gap's narrowing by carriers missed our check: for Si in β-Ga₂O₃ and Zn in GaAs, HSE06 gave only about 12% of that inferred from measurements, and the meta-GGAs about 5%. For 11 isovalent dopants in tetrahedral hosts and In₂O₃, HSE06's change of gap, with the lattice free, always had the measured sign, and a median error of 0.02 eV, or 18% (15 to 34% in the meta-GGAs). It missed our check on the differences between one host's dopants. The array's shape matters. For 147 dopants in two shapes of cell, scaled to one concentration, r²SCAN's change of gap differed by a median of 0.012 eV (28% of it), and for one in ten by over 0.04 eV, or more than its own size. The edges are the host's own, at R and at Γ, and each is the mean of any states that the dopant splits, at one k-point of the cell. Its own states, a split-off one or another valley may lie further into the gap."], "members": [{"member": "Si", "note": "In TASK other states lie between the host's edges, so the cell's own gap is narrower.", "HSE06": -0.066, "r²SCAN": -0.068, "TASK": -0.1, "LAK": -0.077}, {"member": "Ge", "HSE06": 0.045, "r²SCAN": 0.032, "TASK": 0.013, "LAK": 0.029}, {"member": "Zr", "note": "Some starts went lower by distorting the host throughout the cell, and those forms weren't taken.", "HSE06": 0.123, "r²SCAN": 0.108, "TASK": 0.113, "LAK": 0.11}, {"member": "Nb", "note": "Some starts went lower by distorting the host throughout the cell, and those forms weren't taken. ", "HSE06": 0.054, "r²SCAN": 0.145, "TASK": 0.167, "LAK": 0.142}, {"member": "Mo", "note": "In HSE06, r²SCAN, TASK and LAK it has a moment. In HSE06, r²SCAN, TASK and LAK its carriers are neither clearly free nor clearly bound. In HSE06, r²SCAN, TASK and LAK a band edge isn't well defined."}, {"member": "Sn", "note": "Some starts went lower by distorting the host throughout the cell, and those forms weren't taken.", "HSE06": 0.141, "r²SCAN": 0.117, "TASK": 0.112, "LAK": 0.118}, {"member": "Sb", "note": "Some starts went lower by distorting the host throughout the cell, and those forms weren't taken. In HSE06 its effect on the Fermi level is uncertain.", "HSE06": 0.319, "r²SCAN": 0.391, "TASK": 0.421, "LAK": 0.394}, {"member": "Ce", "note": "Some starts went lower by distorting the host throughout the cell, and those forms weren't taken. In HSE06, r²SCAN, TASK and LAK other states lie between the host's edges, so the cell's own gap is narrower.", "HSE06": 0.19, "r²SCAN": 0.164, "TASK": 0.174, "LAK": 0.168}, {"member": "Hf", "note": "Some starts went lower by distorting the host throughout the cell, and those forms weren't taken.", "HSE06": 0.117, "r²SCAN": 0.102, "TASK": 0.105, "LAK": 0.104}, {"member": "Ta", "note": "Some starts went lower by distorting the host throughout the cell, and those forms weren't taken. ", "HSE06": 0.181, "r²SCAN": 0.249, "TASK": 0.292, "LAK": 0.261}, {"member": "W", "note": "In HSE06 it has a moment. In r²SCAN and LAK its effect on the Fermi level is uncertain.", "HSE06": -0.136, "r²SCAN": 0.053, "LAK": 0.064}], "agreement": {"margin": 0.01, "all methods": {"on_each_member's_sign": {"agree": 9, "disagree": 1}, "on_each_pair's_order": {"agree": 34, "disagree": 5, "too_close_to_tell": 6}}, "r²SCAN against HSE06": {"on_each_member's_sign": {"agree": 9, "disagree": 1}, "on_each_pair's_order": {"agree": 36, "disagree": 5, "too_close_to_tell": 4}, "mean_difference": 0.0325, "mean_absolute_difference_as_percent_of_the_mean_size": 37.5, "mean_absolute_difference_in_changes_between_members_as_percent_of_their_mean_size": 50.3}, "LAK against HSE06": {"on_each_member's_sign": {"agree": 9, "disagree": 1}, "on_each_pair's_order": {"agree": 36, "disagree": 5, "too_close_to_tell": 4}, "mean_difference": 0.0345, "mean_absolute_difference_as_percent_of_the_mean_size": 39.4, "mean_absolute_difference_in_changes_between_members_as_percent_of_their_mean_size": 51.6}, "TASK against HSE06": {"on_each_member's_sign": {"agree": 9, "disagree": 0}, "on_each_pair's_order": {"agree": 27, "disagree": 3, "too_close_to_tell": 6}, "mean_difference": 0.0214, "mean_absolute_difference_as_percent_of_the_mean_size": 37.1, "mean_absolute_difference_in_changes_between_members_as_percent_of_their_mean_size": 57.0}}}, {"quantity": "the change in the gap once the lattice is free, in eV", "methods_and_checks": ["Plane-wave PAW calculations in VASP 6.6.1 (our patched build) of ordered supercells with the undoped lattice, on r²SCAN's structures (with rVV10 in a layered host), with no spin–orbit coupling. Our own script unfolds their bands onto the host's. None of these functionals has the carriers' dynamical screening, which narrows a real doped crystal's gap, and only the hybrid has part of their exchange. The gap's narrowing by carriers missed our check: for Si in β-Ga₂O₃ and Zn in GaAs, HSE06 gave only about 12% of that inferred from measurements, and the meta-GGAs about 5%. For 11 isovalent dopants in tetrahedral hosts and In₂O₃, HSE06's change of gap, with the lattice free, always had the measured sign, and a median error of 0.02 eV, or 18% (15 to 34% in the meta-GGAs). It missed our check on the differences between one host's dopants. The array's shape matters. For 147 dopants in two shapes of cell, scaled to one concentration, r²SCAN's change of gap differed by a median of 0.012 eV (28% of it), and for one in ten by over 0.04 eV, or more than its own size. The edges are the host's own, at R and at Γ, and each is the mean of any states that the dopant splits, at one k-point of the cell. Its own states, a split-off one or another valley may lie further into the gap. To that is added the undoped host's change of gap, in r²SCAN, under the strain that would free the doped cell."], "members": [{"member": "Si", "note": "In TASK other states lie between the host's edges, so the cell's own gap is narrower.", "HSE06": -0.016, "r²SCAN": -0.018, "TASK": -0.049, "LAK": -0.027}, {"member": "Ge", "HSE06": 0.068, "r²SCAN": 0.055, "TASK": 0.035, "LAK": 0.052}, {"member": "Zr", "note": "Some starts went lower by distorting the host throughout the cell, and those forms weren't taken.", "HSE06": 0.068, "r²SCAN": 0.053, "TASK": 0.058, "LAK": 0.055}, {"member": "Nb", "note": "Some starts went lower by distorting the host throughout the cell, and those forms weren't taken. ", "HSE06": 0.024, "r²SCAN": 0.115, "TASK": 0.137, "LAK": 0.112}, {"member": "Mo", "note": "In HSE06, r²SCAN, TASK and LAK it has a moment. In HSE06, r²SCAN, TASK and LAK its carriers are neither clearly free nor clearly bound. In HSE06, r²SCAN, TASK and LAK a band edge isn't well defined."}, {"member": "Sn", "note": "Some starts went lower by distorting the host throughout the cell, and those forms weren't taken.", "HSE06": 0.107, "r²SCAN": 0.083, "TASK": 0.077, "LAK": 0.084}, {"member": "Sb", "note": "Some starts went lower by distorting the host throughout the cell, and those forms weren't taken. In HSE06 its effect on the Fermi level is uncertain.", "HSE06": 0.292, "r²SCAN": 0.364, "TASK": 0.394, "LAK": 0.368}, {"member": "Ce", "note": "Some starts went lower by distorting the host throughout the cell, and those forms weren't taken. In HSE06, r²SCAN, TASK and LAK other states lie between the host's edges, so the cell's own gap is narrower.", "HSE06": 0.072, "r²SCAN": 0.046, "TASK": 0.056, "LAK": 0.051}, {"member": "Hf", "note": "Some starts went lower by distorting the host throughout the cell, and those forms weren't taken.", "HSE06": 0.072, "r²SCAN": 0.057, "TASK": 0.06, "LAK": 0.06}, {"member": "Ta", "note": "Some starts went lower by distorting the host throughout the cell, and those forms weren't taken. ", "HSE06": 0.149, "r²SCAN": 0.217, "TASK": 0.26, "LAK": 0.229}, {"member": "W", "note": "In HSE06 it has a moment. In r²SCAN and LAK its effect on the Fermi level is uncertain.", "HSE06": -0.158, "r²SCAN": 0.031, "LAK": 0.042}], "agreement": {"margin": 0.01, "all methods": {"on_each_member's_sign": {"agree": 9, "disagree": 1}, "on_each_pair's_order": {"agree": 31, "disagree": 6, "too_close_to_tell": 8}}, "r²SCAN against HSE06": {"on_each_member's_sign": {"agree": 9, "disagree": 1}, "on_each_pair's_order": {"agree": 33, "disagree": 6, "too_close_to_tell": 6}, "mean_difference": 0.0325, "mean_absolute_difference_as_percent_of_the_mean_size": 50.2, "mean_absolute_difference_in_changes_between_members_as_percent_of_their_mean_size": 60.9}, "LAK against HSE06": {"on_each_member's_sign": {"agree": 9, "disagree": 1}, "on_each_pair's_order": {"agree": 31, "disagree": 6, "too_close_to_tell": 8}, "mean_difference": 0.0348, "mean_absolute_difference_as_percent_of_the_mean_size": 52.6, "mean_absolute_difference_in_changes_between_members_as_percent_of_their_mean_size": 62.4}, "TASK against HSE06": {"on_each_member's_sign": {"agree": 9, "disagree": 0}, "on_each_pair's_order": {"agree": 25, "disagree": 5, "too_close_to_tell": 6}, "mean_difference": 0.0213, "mean_absolute_difference_as_percent_of_the_mean_size": 53.0, "mean_absolute_difference_in_changes_between_members_as_percent_of_their_mean_size": 76.1}}}, {"quantity": "the lattice's mean linear strain over the dopants' density, in Å³", "methods_and_checks": [{"for": ["Si", "Ge", "Zr", "Nb", "Sn", "Sb", "Ce", "Hf", "Ta", "W"], "about": "r²SCAN in VASP 6.6.1 (our patched build): the stress of an ordered supercell, relaxed at the undoped lattice, over the host's stiffness. Against measured lattices, for 17 dopants in Si, Ge, diamond, GaAs, GaSb and two oxides, the median error in the strain over the dopants' density was 0.25 Å³, or 9%, with every sign right, which passed our check. In those oxides, Nb's in SrTiO₃ was 1% too large, and Sn's in In₂O₃ 37% too small. It has no layered host."}, {"for": ["Mo"], "about": "r²SCAN in VASP 6.6.1 (our patched build): the stress of an ordered supercell, relaxed at the undoped lattice, over the host's stiffness. Against measured lattices, for 17 dopants in Si, Ge, diamond, GaAs, GaSb and two oxides, the median error in the strain over the dopants' density was 0.25 Å³, or 9%, with every sign right, which passed our check. In those oxides, Nb's in SrTiO₃ was 1% too large, and Sn's in In₂O₃ 37% too small. It has no layered host. "}], "members": [{"member": "Si", "note": "In TASK other states lie between the host's edges, so the cell's own gap is narrower.", "r²SCAN": -3.56}, {"member": "Ge", "r²SCAN": -1.58}, {"member": "Zr", "note": "Some starts went lower by distorting the host throughout the cell, and those forms weren't taken.", "r²SCAN": 3.91}, {"member": "Nb", "note": "Some starts went lower by distorting the host throughout the cell, and those forms weren't taken. ", "r²SCAN": 2.12}, {"member": "Mo", "note": "In HSE06, r²SCAN, TASK and LAK it has a moment. In HSE06, r²SCAN, TASK and LAK its carriers are neither clearly free nor clearly bound. In HSE06, r²SCAN, TASK and LAK a band edge isn't well defined.", "r²SCAN": 1.33}, {"member": "Sn", "note": "Some starts went lower by distorting the host throughout the cell, and those forms weren't taken.", "r²SCAN": 2.46}, {"member": "Sb", "note": "Some starts went lower by distorting the host throughout the cell, and those forms weren't taken. In HSE06 its effect on the Fermi level is uncertain.", "r²SCAN": 1.88}, {"member": "Ce", "note": "Some starts went lower by distorting the host throughout the cell, and those forms weren't taken. In HSE06, r²SCAN, TASK and LAK other states lie between the host's edges, so the cell's own gap is narrower.", "r²SCAN": 8.33}, {"member": "Hf", "note": "Some starts went lower by distorting the host throughout the cell, and those forms weren't taken.", "r²SCAN": 3.19}, {"member": "Ta", "note": "Some starts went lower by distorting the host throughout the cell, and those forms weren't taken. ", "r²SCAN": 2.29}, {"member": "W", "note": "In HSE06 it has a moment. In r²SCAN and LAK its effect on the Fermi level is uncertain.", "r²SCAN": 1.53}]}, {"quantity": "the scattering potential for electrons, in eV Å³", "methods_and_checks": ["Plane-wave PAW calculations in VASP 6.6.1 (our patched build) of ordered supercells with the undoped lattice, on r²SCAN's structures (with rVV10 in a layered host), with no spin–orbit coupling. Our own script unfolds their bands onto the host's. The array folds host states near the conduction edge onto each other, and the dopant's self-consistent potential mixes them. The scattering potential is the root-mean-square matrix element between those that first become nearly level, about 0.09 eV from the edge and 0.80 Å⁻¹ apart, times the cell's volume. Where a second band is nearly level at the same wavevector, the mean includes the element with it too, which may be zero by symmetry. In the Born approximation the rate of scattering between them goes as its square. It isn't a mobility, and says nothing of scattering between other states. It's left out where the dopant mixes them strongly with further levels. It hasn't been checked against measurements."], "members": [{"member": "Si", "note": "In TASK other states lie between the host's edges, so the cell's own gap is narrower.", "HSE06": 58.0, "r²SCAN": 48.0, "TASK": 60.0, "LAK": 43.0}, {"member": "Ge", "HSE06": 96.0, "r²SCAN": 85.0, "TASK": 86.0, "LAK": 81.0}, {"member": "Zr", "note": "Some starts went lower by distorting the host throughout the cell, and those forms weren't taken.", "HSE06": 78.0, "r²SCAN": 77.0, "TASK": 80.0, "LAK": 79.0}, {"member": "Nb", "note": "Some starts went lower by distorting the host throughout the cell, and those forms weren't taken. ", "HSE06": 60.0, "r²SCAN": 37.0, "TASK": 38.0, "LAK": 39.0}, {"member": "Sn", "note": "Some starts went lower by distorting the host throughout the cell, and those forms weren't taken.", "HSE06": 160.0, "r²SCAN": 150.0, "TASK": 140.0, "LAK": 140.0}, {"member": "Sb", "note": "Some starts went lower by distorting the host throughout the cell, and those forms weren't taken. In HSE06 its effect on the Fermi level is uncertain.", "HSE06": 110.0, "r²SCAN": 71.0, "TASK": 71.0, "LAK": 68.0}, {"member": "Ce", "note": "Some starts went lower by distorting the host throughout the cell, and those forms weren't taken. In HSE06, r²SCAN, TASK and LAK other states lie between the host's edges, so the cell's own gap is narrower.", "HSE06": 140.0, "r²SCAN": 140.0, "TASK": 140.0, "LAK": 150.0}, {"member": "Hf", "note": "Some starts went lower by distorting the host throughout the cell, and those forms weren't taken.", "HSE06": 85.0, "r²SCAN": 82.0, "TASK": 87.0, "LAK": 86.0}, {"member": "Ta", "note": "Some starts went lower by distorting the host throughout the cell, and those forms weren't taken. ", "HSE06": 21.0, "r²SCAN": 10.0, "TASK": 8.0, "LAK": 9.0}, {"member": "W", "note": "In HSE06 it has a moment. In r²SCAN and LAK its effect on the Fermi level is uncertain.", "HSE06": 140.0, "r²SCAN": 87.0, "LAK": 86.0}], "agreement": {"margin": 10.0, "all methods": {"on_each_member's_sign": {"agree": 9, "disagree": 0, "too_close_to_tell": 1}, "on_each_pair's_order": {"agree": 33, "disagree": 3, "too_close_to_tell": 9}}, "r²SCAN against HSE06": {"on_each_member's_sign": {"agree": 9, "disagree": 0, "too_close_to_tell": 1}, "on_each_pair's_order": {"agree": 33, "disagree": 2, "too_close_to_tell": 10}, "mean_difference": -16.1, "mean_absolute_difference_as_percent_of_the_mean_size": 17.0, "mean_absolute_difference_in_changes_between_members_as_percent_of_their_mean_size": 36.3}, "LAK against HSE06": {"on_each_member's_sign": {"agree": 9, "disagree": 0, "too_close_to_tell": 1}, "on_each_pair's_order": {"agree": 33, "disagree": 3, "too_close_to_tell": 9}, "mean_difference": -16.7, "mean_absolute_difference_as_percent_of_the_mean_size": 20.1, "mean_absolute_difference_in_changes_between_members_as_percent_of_their_mean_size": 43.4}, "TASK against HSE06": {"on_each_member's_sign": {"agree": 8, "disagree": 0, "too_close_to_tell": 1}, "on_each_pair's_order": {"agree": 28, "disagree": 2, "too_close_to_tell": 6}, "mean_difference": -10.9, "mean_absolute_difference_as_percent_of_the_mean_size": 13.6, "mean_absolute_difference_in_changes_between_members_as_percent_of_their_mean_size": 31.8}}}, {"quantity": "the Fermi level's depth into the conduction band, in eV", "methods_and_checks": ["Plane-wave PAW calculations in VASP 6.6.1 (our patched build) of ordered supercells with the undoped lattice, on r²SCAN's structures (with rVV10 in a layered host), with no spin–orbit coupling. Our own script unfolds their bands onto the host's. The rise of the absorption edge, or of the Fermi level over the valence edge, missed our check: for 10 donors in oxides and GaN, HSE06's was always above the measured one, by a median of 0.24 eV, or 82%, and the meta-GGAs' by 0.23 to 0.29 eV. It had the right order in 39 of the 41 pairs of one lab's samples that differ by over 0.05 eV. Between two shapes of cell, for 120 donors and acceptors in r²SCAN, the dopant's effect on the Fermi level differed by a median of 0.006 eV (2% of its depth), and for one in ten by over 0.04 eV (9%). Its effect on the mass differed by under 4% of the mass for nine in ten."], "members": [{"member": "Nb", "note": "Some starts went lower by distorting the host throughout the cell, and those forms weren't taken. ", "r²SCAN": 0.264, "TASK": 0.251, "LAK": 0.259}, {"member": "Sb", "note": "Some starts went lower by distorting the host throughout the cell, and those forms weren't taken. In HSE06 its effect on the Fermi level is uncertain.", "HSE06": 0.356}, {"member": "Ta", "note": "Some starts went lower by distorting the host throughout the cell, and those forms weren't taken. ", "HSE06": 0.279, "r²SCAN": 0.241, "TASK": 0.221, "LAK": 0.233}, {"member": "W", "note": "In HSE06 it has a moment. In r²SCAN and LAK its effect on the Fermi level is uncertain.", "r²SCAN": 0.472, "LAK": 0.459}], "agreement": {"margin": 0.03, "all methods": {"on_each_member's_sign": {"agree": 3, "disagree": 0}, "on_each_pair's_order": {"agree": 2, "disagree": 0, "too_close_to_tell": 1}}, "LAK against r²SCAN": {"on_each_member's_sign": {"agree": 3, "disagree": 0}, "on_each_pair's_order": {"agree": 2, "disagree": 0, "too_close_to_tell": 1}, "mean_difference": -0.00867, "mean_absolute_difference_as_percent_of_the_mean_size": 2.7, "mean_absolute_difference_in_changes_between_members_as_percent_of_their_mean_size": 3.5}, "TASK against r²SCAN": {"on_each_member's_sign": {"agree": 2, "disagree": 0}, "on_each_pair's_order": {"agree": 0, "disagree": 0, "too_close_to_tell": 1}, "mean_difference": -0.0165, "mean_absolute_difference_as_percent_of_the_mean_size": 6.5, "mean_absolute_difference_in_changes_between_members_as_percent_of_their_mean_size": null}}}, {"quantity": "the electrons' optical mass, in free electron masses", "methods_and_checks": ["Plane-wave PAW calculations in VASP 6.6.1 (our patched build) of ordered supercells with the undoped lattice, on r²SCAN's structures (with rVV10 in a layered host), with no spin–orbit coupling. Our own script unfolds their bands onto the host's. The masses missed our check against measured plasma energies: for 10 pairs of host and dopant, HSE06's median error was 32%, and the meta-GGAs' 19 to 34%. In HSE06, Mo in In₂O₃ got no mass, and counts as a miss. P in Ge was within 1%, Sn in In₂O₃ about 10% too light, C in GaAs 45% too heavy, and Nb in SrTiO₃ 65% too light. Two labs' masses for Al in ZnO themselves differ by a factor of 1.8. Between two shapes of cell, for 120 donors and acceptors in r²SCAN, the dopant's effect on the Fermi level differed by a median of 0.006 eV (2% of its depth), and for one in ten by over 0.04 eV (9%). Its effect on the mass differed by under 4% of the mass for nine in ten."], "members": [{"member": "Nb", "note": "Some starts went lower by distorting the host throughout the cell, and those forms weren't taken. ", "r²SCAN": 0.742, "TASK": 0.757, "LAK": 0.774}, {"member": "Sb", "note": "Some starts went lower by distorting the host throughout the cell, and those forms weren't taken. In HSE06 its effect on the Fermi level is uncertain.", "HSE06": 0.781}, {"member": "Ta", "note": "Some starts went lower by distorting the host throughout the cell, and those forms weren't taken. ", "HSE06": 0.679, "r²SCAN": 0.751, "TASK": 0.773, "LAK": 0.784}, {"member": "W", "note": "In HSE06 it has a moment. In r²SCAN and LAK its effect on the Fermi level is uncertain.", "r²SCAN": 0.836, "LAK": 0.868}], "agreement": {"margin": 0.07, "all methods": {"on_each_member's_sign": {"agree": 3, "disagree": 0}, "on_each_pair's_order": {"agree": 2, "disagree": 0, "too_close_to_tell": 1}}, "LAK against r²SCAN": {"on_each_member's_sign": {"agree": 3, "disagree": 0}, "on_each_pair's_order": {"agree": 2, "disagree": 0, "too_close_to_tell": 1}, "mean_difference": 0.0323, "mean_absolute_difference_as_percent_of_the_mean_size": 4.2, "mean_absolute_difference_in_changes_between_members_as_percent_of_their_mean_size": null}, "TASK against r²SCAN": {"on_each_member's_sign": {"agree": 2, "disagree": 0}, "on_each_pair's_order": {"agree": 0, "disagree": 0, "too_close_to_tell": 1}, "mean_difference": 0.0185, "mean_absolute_difference_as_percent_of_the_mean_size": 2.5, "mean_absolute_difference_in_changes_between_members_as_percent_of_their_mean_size": null}}}, {"quantity": "the electrons' optical mass over that of the undoped host's rigid bands with as many, less one, in %", "methods_and_checks": ["Plane-wave PAW calculations in VASP 6.6.1 (our patched build) of ordered supercells with the undoped lattice, on r²SCAN's structures (with rVV10 in a layered host), with no spin–orbit coupling. Our own script unfolds their bands onto the host's. Between two shapes of cell, for 120 donors and acceptors in r²SCAN, the dopant's effect on the Fermi level differed by a median of 0.006 eV (2% of its depth), and for one in ten by over 0.04 eV (9%). Its effect on the mass differed by under 4% of the mass for nine in ten."], "members": [{"member": "Nb", "note": "Some starts went lower by distorting the host throughout the cell, and those forms weren't taken. ", "r²SCAN": -5.0, "TASK": -5.0, "LAK": -5.0}, {"member": "Sb", "note": "Some starts went lower by distorting the host throughout the cell, and those forms weren't taken. In HSE06 its effect on the Fermi level is uncertain.", "HSE06": 7.0}, {"member": "Ta", "note": "Some starts went lower by distorting the host throughout the cell, and those forms weren't taken. ", "HSE06": -7.0, "r²SCAN": -4.0, "TASK": -3.0, "LAK": -4.0}, {"member": "W", "note": "In HSE06 it has a moment. In r²SCAN and LAK its effect on the Fermi level is uncertain.", "r²SCAN": -2.0, "LAK": -2.0}], "agreement": {"margin": 8.0, "all methods": {"on_each_member's_sign": {"agree": 0, "disagree": 0, "too_close_to_tell": 3}, "on_each_pair's_order": {"agree": 0, "disagree": 0, "too_close_to_tell": 3}}, "LAK against r²SCAN": {"on_each_member's_sign": {"agree": 0, "disagree": 0, "too_close_to_tell": 3}, "on_each_pair's_order": {"agree": 0, "disagree": 0, "too_close_to_tell": 3}, "mean_difference": 0.0, "mean_absolute_difference_as_percent_of_the_mean_size": null, "mean_absolute_difference_in_changes_between_members_as_percent_of_their_mean_size": null}, "TASK against r²SCAN": {"on_each_member's_sign": {"agree": 0, "disagree": 0, "too_close_to_tell": 2}, "on_each_pair's_order": {"agree": 0, "disagree": 0, "too_close_to_tell": 1}, "mean_difference": 0.5, "mean_absolute_difference_as_percent_of_the_mean_size": null, "mean_absolute_difference_in_changes_between_members_as_percent_of_their_mean_size": null}}}]}